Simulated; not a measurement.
{"material": "amorphous SiO₂/largely crystalline HfO₂ with an oxide layer of 50% Al and 50% Sc", "family": "dipole layers between amorphous silica and largely crystalline hafnia", "design": {"dopant": "Sc", "codopant": "Al", "share": 50}, "added_cations_1e14_per_cm2": {"Al": 3.63, "Sc": 3.63}, "method": "Learned potentials made this structure. NEP89 quenched the two films, and PET-MAD relaxed them, and then, with every mass set to 25 u, melted the middle of the stack at 5000 K, held it at 3200 K for 4.5 ps, cooled it to 1400 K in 9 ps and then to 100 K, and relaxed it. r²SCAN at 500 eV (PAW, Γ point, dipole correction) then relaxed it for up to 12 steps, towards 0.12 eV/Å. Atoms tagged 0 stayed where the potentials put them, and those tagged 2 moved as one body. The undoped stacks' and crystalline oxides' values were calculated beforehand in the DFT code, with the same PAW files. A threshold shift is the vacuum step of a blank, which is the same stack with a layer of HfO₂, less this stack's.", "check_against_measurements": "This method missed its check: for six elements, differences between mean shifts were 0.32 V off, where 0.25 was allowed and predicting no change gives 0.44. That supports a large change's direction, and not its size. The other quantities are unchecked. Measured with Al alone, in other stacks: +40 mV for each 10¹⁴/cm² (Suarez-Segovia et al., IEEE Electron Device Letters), and +0.12 V for 0.56 nm of its oxide (Zheng et al., IEEE Transactions on Electron Devices, 2022). Measured with Sc alone, in other stacks: −0.05 V for a whole film of its oxide, with fixed charge taken out (Adachi et al., ECS Transactions 11(4), 157, 2007).", "limits": "There is no silicon channel, gate metal or fixed charge, and the layer was put at the interface by hand. The potentials have no explicit long-range electrostatics. PET-MAD's energies favour large dipoles more than r²SCAN's do, so it probably exaggerates differences between layers. The slab's free faces can set its gap. The melt's height is fixed by an assumed volume for each oxide, which the added thickness mostly repeats.", "note": "This is one small glass. Its step scatters from glass to glass by 0.6 to 1.2 V, depending on the layer, so only the mean of many is a prediction. A state's shares are as the DFT code divides it among the atoms, and another division would give other shares.", "zero_of_the_shifts": "The blank only adds HfO₂ to HfO₂, which should shift nothing, yet its vacuum step lies 0.26 ± 0.05 V from that of the stack with no layer, for an unknown cause. So the zero of these shifts is unsure by about that much, and those from the blank were mostly more negative than the measured ones. This layer's mean shift is negative from the blank and positive from the stack with no layer, so the calculation doesn't show which way it moves a threshold.", "threshold_shift_of_all_cells_V": {"mean": -0.108, "standard_error": 0.071, "cells": 127, "mean_from_the_stack_with_no_layer": 0.156}, "r2SCAN": {"vacuum_step_hafnia_less_silica_eV": -0.987, "slab_gap_eV": 4.092, "highest_filled_state_shares": {"Si": 0.01, "O": 0.94, "Hf": 0.0, "Sc": 0.0, "Al": 0.04}, "lowest_empty_state_shares": {"Si": 0.0, "O": 0.26, "Hf": 0.13, "Sc": 0.6, "Al": 0.0}, "threshold_shift_V": -0.639, "largest_force_left_eV_per_angstrom": 0.431, "dopants": {"Al": {"effective_coordination_number": 4.1, "oxygen_bond_angstrom": 1.776, "share_of_its_oxygens_on_Si": 0.29, "share_of_its_oxygens_on_Hf": 0.64}, "Sc": {"effective_coordination_number": 4.75, "oxygen_bond_angstrom": 2.084, "share_of_its_oxygens_on_Si": 0.18, "share_of_its_oxygens_on_Hf": 0.82}}, "Si_O_Si_bridges": 42, "oxygens_on_one_Si": 11, "O_O_bonds": 0}, "structure_from_the_learned_potentials": {"cell_angstrom": [10.5, 10.5, 29.0], "elements": "Si Si O O Si O O Si O Si Si Si O O O O Si Si O O O O Si O O O O O Si O Si O O O O O Si O Si O Si O O O O O O O O O Si O Si Si Si Si O Si O O O O O Si Si O O O O O O Si O O O O O O Hf O O O O O Hf O O Hf O Hf O O Hf O O O Hf Hf O Hf Hf O O Hf O O O O Hf Hf O Hf Hf Hf O O O O Hf O O O O O O O Hf O Hf Hf O O Hf O O O O Hf Hf Hf O Hf O O O O O O Sc Al O O O Al O O Al O O Sc O Sc Sc Al", "tags": "10011110111001011101001010100101101010011100011111101000111000010011101011221221211222222111112112122221121222212121111222111111212221212121112211111111111111111111", "positions_angstrom": [[0.225, 3.276, 13.426], [10.06, 7.42, 6.482], [2.42, 7.739, 7.62], [3.645, 8.033, 9.911], [9.69, 2.854, 10.58], [0.426, 3.312, 9.635], [6.361, 3.775, 10.55], [6.4, 3.985, 7.028], [7.92, 9.71, 9.378], [0.766, 7.327, 15.095], [5.755, 1.311, 12.443], [7.18, 6.887, 6.176], [9.618, 8.591, 7.534], [1.256, 0.848, 16.364], [2.889, 2.609, 8.544], [2.413, 8.998, 12.072], [0.949, 6.171, 12.227], [7.426, 4.642, 9.78], [6.654, 5.325, 6.086], [10.279, 6.5, 11.125], [2.307, 5.9, 5.824], [6.117, 7.909, 5.445], [4.914, 3.728, 11.327], [0.992, 3.598, 7.018], [3.962, 4.346, 10.195], [8.722, 7.001, 5.616], [8.198, 6.431, 12.776], [6.251, 1.048, 8.592], [8.091, 9.01, 7.898], [4.933, 4.656, 12.612], [3.432, 8.661, 8.47], [2.088, 0.872, 10.825], [10.047, 2.513, 12.12], [0.709, 1.144, 8.466], [8.824, 4.326, 10.706], [4.889, 4.062, 7.598], [8.746, 6.095, 11.338], [2.571, 5.163, 8.299], [4.986, 8.916, 6.07], [5.189, 10.383, 12.931], [1.568, 0.165, 9.415], [0.632, 9.61, 10.281], [0.806, 8.001, 5.578], [0.138, 6.085, 7.243], [6.625, 2.439, 6.447], [6.198, 2.314, 13.642], [4.623, 2.165, 11.607], [9.082, 0.251, 15.446], [0.68, 4.685, 12.765], [7.606, 6.225, 10.167], [3.261, 7.78, 11.443], [2.778, 10.134, 8.463], [1.363, 10.166, 11.71], [1.266, 2.675, 8.353], [3.678, 4.028, 8.664], [6.469, 0.862, 6.967], [2.388, 6.416, 11.562], [4.955, 8.878, 13.448], [2.139, 3.675, 19.741], [7.447, 4.266, 8.227], [7.717, 10.283, 6.911], [4.834, 8.659, 7.676], [3.55, 8.438, 5.383], [7.401, 0.725, 9.786], [1.484, 5.181, 7.073], [7.299, 7.582, 7.661], [4.959, 6.442, 17.51], [8.677, 1.822, 9.829], [6.838, 0.852, 11.279], [5.354, 0.035, 6.042], [4.633, 7.801, 12.271], [2.321, 7.546, 6.005], [2.225, 7.348, 15.824], [8.615, 9.24, 18.136], [3.635, 4.24, 23.566], [6.08, 7.734, 23.613], [9.791, 1.424, 18.486], [6.4, 5.982, 21.801], [7.517, 0.734, 22.081], [2.597, 5.63, 18.052], [3.679, 5.979, 21.605], [0.673, 0.113, 13.07], [10.254, 5.326, 18.715], [8.934, 9.482, 21.604], [7.518, 4.233, 22.087], [8.888, 7.734, 23.562], [3.634, 0.735, 23.556], [2.269, 7.731, 22.083], [6.076, 0.73, 23.606], [6.45, 7.032, 16.125], [7.652, 0.529, 19.918], [1.062, 3.314, 17.12], [6.64, 9.226, 19.123], [7.281, 5.247, 15.097], [8.882, 0.736, 23.558], [4.989, 6.223, 14.98], [8.901, 4.914, 16.099], [10.182, 5.982, 23.19], [8.9, 9.132, 13.04], [2.269, 4.233, 22.087], [4.934, 9.48, 23.185], [6.399, 2.484, 21.799], [1.154, 9.483, 21.803], [3.538, 5.869, 16.241], [0.816, 7.136, 13.499], [6.079, 4.229, 23.617], [7.809, 6.064, 17.494], [8.928, 2.487, 21.605], [4.931, 5.981, 23.193], [2.266, 0.734, 22.086], [3.678, 2.49, 21.606], [8.516, 5.846, 19.376], [7.52, 7.732, 22.087], [4.053, 2.758, 19.58], [1.15, 5.982, 21.796], [8.228, 8.056, 15.54], [5.751, 2.436, 18.374], [4.969, 8.096, 19.556], [7.722, 2.265, 18.739], [8.886, 4.24, 23.563], [3.682, 9.48, 21.6], [1.149, 2.483, 21.796], [2.672, 0.915, 20.028], [5.036, 0.093, 19.175], [7.731, 4.085, 19.834], [3.341, 2.04, 17.779], [2.54, 2.452, 15.793], [3.47, 9.615, 17.438], [10.181, 9.482, 23.192], [4.015, 6.321, 19.437], [0.83, 7.73, 23.613], [0.825, 0.734, 23.614], [4.931, 2.483, 23.192], [3.838, 3.977, 15.556], [0.829, 4.23, 23.613], [4.783, 4.534, 19.75], [3.638, 7.733, 23.555], [3.209, 9.469, 19.469], [10.18, 2.483, 23.19], [2.488, 9.681, 15.752], [7.643, 7.642, 19.983], [5.054, 0.746, 17.263], [6.405, 9.481, 21.793], [8.928, 5.984, 21.604], [6.278, 8.926, 17.088], [1.083, 9.919, 18.912], [2.466, 7.655, 19.987], [6.282, 8.283, 14.154], [1.387, 1.387, 18.485], [1.278, 4.537, 18.449], [7.104, 0.748, 17.148], [1.521, 2.607, 14.098], [9.684, 3.408, 14.705], [7.954, 7.93, 13.731], [3.811, 0.893, 15.546], [8.512, 3.227, 17.11], [9.948, 9.924, 14.11], [3.769, 8.938, 14.516], [0.507, 8.938, 15.238], [9.857, 1.88, 16.316], [10.398, 6.163, 15.739], [5.639, 4.193, 14.31], [9.689, 10.068, 19.498], [7.999, 9.672, 16.507]]}, "structure_after_r2SCAN": {"cell_angstrom": [10.5, 10.5, 29.0], "elements": "Si Si O O Si O O Si O Si Si Si O O O O Si Si O O O O Si O O O O O Si O Si O O O O O Si O Si O Si O O O O O O O O O Si O Si Si Si Si O Si O O O O O Si Si O O O O O O Si O O O O O O Hf O O O O O Hf O O Hf O Hf O O Hf O O O Hf Hf O Hf Hf O O Hf O O O O Hf Hf O Hf Hf Hf O O O O Hf O O O O O O O Hf O Hf Hf O O Hf O O O O Hf Hf Hf O Hf O O O O O O Sc Al O O O Al O O Al O O Sc O Sc Sc Al", "tags": "10011110111001011101001010100101101010011100011111101000111000010011101011221221211222222111112112122221121222212121111222111111212221212121112211111111111111111111", "positions_angstrom": [[0.6, 2.77, 13.377], [10.06, 7.42, 6.482], [2.42, 7.739, 7.62], [3.639, 7.944, 9.855], [9.753, 2.667, 10.604], [0.421, 3.272, 9.643], [6.393, 3.698, 10.532], [6.4, 3.985, 7.028], [7.904, 9.651, 9.376], [1.048, 6.752, 15.161], [5.627, 1.099, 12.316], [7.18, 6.887, 6.176], [9.618, 8.591, 7.534], [1.615, 0.226, 16.295], [2.889, 2.609, 8.544], [2.33, 8.678, 12.003], [1.217, 5.693, 12.245], [7.498, 4.54, 9.799], [6.654, 5.325, 6.086], [10.423, 6.077, 11.335], [2.307, 5.9, 5.824], [6.117, 7.909, 5.445], [4.944, 3.637, 11.297], [0.992, 3.598, 7.018], [4.019, 4.323, 10.18], [8.722, 7.001, 5.616], [8.149, 5.975, 12.836], [6.251, 1.048, 8.592], [8.091, 9.01, 7.898], [5.001, 4.458, 12.645], [3.432, 8.661, 8.47], [2.104, 0.698, 10.865], [10.234, 2.193, 12.067], [0.709, 1.144, 8.466], [8.828, 4.078, 10.816], [4.889, 4.062, 7.598], [8.866, 5.774, 11.45], [2.571, 5.163, 8.299], [4.986, 8.916, 6.07], [4.867, 10.229, 12.686], [1.55, 0.124, 9.41], [0.616, 9.518, 10.205], [0.806, 8.001, 5.578], [0.138, 6.085, 7.243], [6.625, 2.439, 6.447], [6.17, 1.981, 13.557], [4.608, 2.071, 11.478], [9.37, -0.387, 15.451], [1.122, 4.159, 12.706], [7.848, 6.085, 10.194], [3.283, 7.548, 11.36], [2.778, 10.134, 8.463], [1.372, 9.929, 11.667], [1.266, 2.675, 8.353], [3.678, 4.028, 8.664], [6.469, 0.862, 6.967], [2.523, 6.118, 11.432], [5.049, 8.702, 13.236], [2.518, 2.965, 19.789], [7.447, 4.266, 8.227], [7.717, 10.283, 6.911], [4.834, 8.659, 7.676], [3.55, 8.438, 5.383], [7.389, 0.655, 9.77], [1.484, 5.181, 7.073], [7.299, 7.582, 7.661], [5.322, 5.658, 17.6], [8.69, 1.702, 9.837], [6.791, 0.674, 11.243], [5.354, 0.035, 6.042], [4.696, 7.584, 12.108], [2.321, 7.546, 6.005], [2.499, 6.793, 15.928], [8.894, 8.488, 18.073], [3.965, 3.403, 23.563], [6.411, 6.897, 23.611], [10.133, 0.637, 18.432], [6.73, 5.145, 21.799], [7.847, -0.103, 22.078], [2.954, 4.896, 18.013], [4.01, 5.142, 21.602], [0.707, -0.171, 13.06], [10.65, 4.57, 18.778], [9.264, 8.645, 21.602], [7.848, 3.396, 22.085], [9.218, 6.897, 23.559], [3.964, -0.102, 23.554], [2.599, 6.894, 22.08], [6.406, -0.107, 23.604], [6.842, 6.313, 16.366], [8.0, -0.256, 19.907], [1.426, 2.611, 17.124], [6.935, 8.455, 19.209], [7.555, 4.571, 15.213], [9.212, -0.101, 23.555], [5.385, 5.893, 15.068], [9.234, 4.218, 16.09], [10.512, 5.145, 23.188], [9.314, 8.414, 13.018], [2.599, 3.396, 22.085], [5.264, 8.643, 23.182], [6.729, 1.647, 21.796], [1.484, 8.646, 21.8], [3.889, 5.348, 16.254], [1.245, 6.52, 13.602], [6.41, 3.392, 23.614], [8.234, 5.344, 17.559], [9.258, 1.65, 21.602], [5.261, 5.144, 23.19], [2.596, -0.103, 22.083], [4.009, 1.653, 21.604], [8.915, 5.047, 19.441], [7.85, 6.895, 22.084], [4.419, 1.957, 19.603], [1.48, 5.144, 21.793], [8.238, 7.532, 15.453], [6.116, 1.639, 18.439], [5.279, 7.298, 19.598], [8.096, 1.501, 18.724], [9.216, 3.403, 23.56], [4.012, 8.643, 21.598], [1.479, 1.646, 21.793], [2.96, 0.103, 20.014], [5.344, -0.666, 19.237], [8.103, 3.284, 19.834], [3.671, 1.342, 17.79], [2.941, 1.85, 15.783], [3.815, 8.909, 17.443], [10.511, 8.644, 23.189], [4.343, 5.499, 19.473], [1.161, 6.893, 23.61], [1.155, -0.103, 23.612], [5.261, 1.646, 23.189], [4.132, 3.496, 15.529], [1.159, 3.393, 23.61], [5.151, 3.726, 19.762], [3.968, 6.896, 23.553], [3.527, 8.661, 19.462], [10.51, 1.646, 23.187], [2.779, 9.054, 15.784], [7.997, 6.849, 19.982], [5.388, -0.011, 17.295], [6.735, 8.644, 21.791], [9.258, 5.147, 21.602], [6.504, 8.254, 17.2], [1.406, 9.12, 18.808], [2.784, 6.841, 19.983], [6.534, 8.434, 13.717], [1.731, 0.598, 18.454], [1.666, 3.793, 18.467], [7.424, 0.076, 17.1], [1.886, 2.087, 14.079], [10.06, 2.867, 14.667], [8.013, 7.564, 13.657], [4.187, 0.282, 15.586], [8.902, 2.524, 17.115], [10.225, 9.332, 14.094], [3.932, 8.478, 14.388], [0.792, 8.366, 15.222], [10.236, 1.225, 16.271], [10.61, 5.639, 15.788], [5.856, 3.832, 14.247], [10.009, 9.261, 19.429], [8.251, 9.06, 16.495]]}, "run_times": ["melt and quench of 2 cells with the learned potential PET-MAD, 64 runs (164 atoms): 2,060 to 5,225 s each on 4 vCPUs (AMD EPYC, Intel Xeon).", "r²SCAN relaxation, 128 runs (164 atoms): 98 to 963 s each on 16 vCPUs (AMD EPYC, Intel Xeon).", "HSE06 single point, 4 runs (164 atoms): 377 to 1,376 s each on 16 vCPUs (AMD EPYC, Intel Xeon)."]}